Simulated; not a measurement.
{"formula": "PbIn2Cl4", "space_group": "Pbam", "property": "Bader charges", "method": {"name": "r²SCAN+rVV10, with Bader's analysis of the density", "program": "our DFT code", "known_error": "In our tests on over 100 crystals, our DFT code's and VASP's mean charges of an element differed by 0.01 e in the median, and by about 0.3 e at most, in perchlorates, where our DFT code's match a calculation with all the electrons."}, "notes": ["A Bader charge is not an oxidation state: in a salt it's usually smaller, and in an alloy it also counts how the atoms share the space.", "Our own script averages the atoms' charges, and gives any maximum of the density on a bond between two like atoms of a non-metal or metalloid to those atoms.", "The values leave out spin–orbit coupling.", "The remaining notes are on the crystal's structure and ground state.", "Without spin–orbit coupling, the gap in r²SCAN+rVV10 of a halide of Tl or Pb is typically about 10% too narrow.", "With spin–orbit coupling a gap in r²SCAN+rVV10 is usually too narrow, so it needn't be nearer the real one than the gap without."], "structure": {"cell": {"a": 8.245, "b": 12.388, "c": 4.309}, "sites": [["Pb", "2a", 0, 0, 0], ["In", "4h", 0.0724, 0.3165, 0.5], ["Cl", "4g", 0.1392, 0.7882, 0], ["Cl", "4h", 0.2022, 0.0793, 0.5]], "relaxed_in": "r²SCAN+rVV10", "starting_structure": "a calculated one from the Alexandria database"}, "values": {"mean_charges_e": {"Pb": 1.32, "In": 0.79, "Cl": -0.73}, "mean_basin_volumes_Å3": {"Pb": 24.1, "In": 31.9, "Cl": 31.4}}, "ground_state": {"method": "r²SCAN+rVV10", "program": "our DFT code", "energy_above_hull_meV_per_atom": 57, "magnetic_order": "none"}, "notes_on_the_results": {"notes": ["The basins leave out 3% of the cell, where the density is under 0.001 electrons per bohr³."]}, "run_times": {"this_property": ["Our DFT code, r²SCAN+rVV10 single point with Bader charges (14 atoms, 135 k-points): 21 s on 16 vCPUs (Intel Xeon)."]}}